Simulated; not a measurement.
{"material": "amorphous SiO₂/largely crystalline HfO₂ with an oxide layer of 75% Mg and 25% Ba", "family": "dipole layers between amorphous silica and largely crystalline hafnia", "design": {"dopant": "Mg", "codopant": "Ba", "share": 25}, "added_cations_1e14_per_cm2": {"Ba": 1.81, "Mg": 5.44}, "method": "Learned potentials made this structure. NEP89 quenched the two films, and PET-MAD relaxed them, and then, with every mass set to 25 u, melted the middle of the stack at 5000 K, held it at 3200 K for 4.5 ps, cooled it to 1400 K in 9 ps and then to 100 K, and relaxed it. r²SCAN at 500 eV (PAW, Γ point, dipole correction) then relaxed it for up to 12 steps, towards 0.12 eV/Å. Atoms tagged 0 stayed where the potentials put them, and those tagged 2 moved as one body. The undoped stacks' and crystalline oxides' values were calculated beforehand in the DFT code, with the same PAW files. A threshold shift is the vacuum step of a blank, which is the same stack with a layer of HfO₂, less this stack's.", "check_against_measurements": "This method missed its check: for six elements, differences between mean shifts were 0.32 V off, where 0.25 was allowed and predicting no change gives 0.44. That supports a large change's direction, and not its size. The other quantities are unchecked. No measured shift was compared for Ba.", "limits": "There is no silicon channel, gate metal or fixed charge, and the layer was put at the interface by hand. The potentials have no explicit long-range electrostatics. PET-MAD's energies favour large dipoles more than r²SCAN's do, so it probably exaggerates differences between layers. The slab's free faces can set its gap. The melt's height is fixed by an assumed volume for each oxide, which the added thickness mostly repeats.", "note": "This is one small glass. Its step scatters from glass to glass by 0.6 to 1.2 V, depending on the layer, so only the mean of many is a prediction. A state's shares are as the DFT code divides it among the atoms, and another division would give other shares.", "zero_of_the_shifts": "The blank only adds HfO₂ to HfO₂, which should shift nothing, yet its vacuum step lies 0.26 ± 0.05 V from that of the stack with no layer, for an unknown cause. So the zero of these shifts is unsure by about that much, and those from the blank were mostly more negative than the measured ones.", "threshold_shift_of_all_cells_V": {"mean": -0.705, "standard_error": 0.079, "cells": 128, "mean_from_the_stack_with_no_layer": -0.441}, "r2SCAN": {"vacuum_step_hafnia_less_silica_eV": -0.524, "slab_gap_eV": 4.439, "highest_filled_state_shares": {"O": 0.95, "Si": 0.0, "Hf": 0.05, "Mg": 0.0, "Ba": 0.0}, "lowest_empty_state_shares": {"O": 0.54, "Si": 0.06, "Hf": 0.35, "Mg": 0.03, "Ba": 0.02}, "threshold_shift_V": -0.578, "largest_force_left_eV_per_angstrom": 0.745, "dopants": {"Ba": {"effective_coordination_number": 6.29, "oxygen_bond_angstrom": 2.77, "share_of_its_oxygens_on_Si": 0.4, "share_of_its_oxygens_on_Hf": 0.6}, "Mg": {"effective_coordination_number": 4.26, "oxygen_bond_angstrom": 2.012, "share_of_its_oxygens_on_Si": 0.75, "share_of_its_oxygens_on_Hf": 0.4}}, "Si_O_Si_bridges": 41, "oxygens_on_one_Si": 14, "O_O_bonds": 0}, "structure_from_the_learned_potentials": {"cell_angstrom": [10.5, 10.5, 28.0], "elements": "O Si O Si O O Si Si O Si O Si O O O O Si O O O O Si Si O O O Si O O O O O Si O O O O Si O O O O Si O O Si Si Si O O O Si O O Si O O O O O O Si Si O O O O O Si Si Si Si O O O O O Hf O Hf O Hf O O O O Hf O O O Hf O O O Hf Hf O O O O O Hf O O O Hf O O O O O Hf Hf Hf Hf Hf Hf O O Hf O O O O Hf Hf O Hf O O Hf O Hf O O O O Hf Hf Hf O O O O O Mg Mg O Mg O O O O O Ba Mg Mg Ba Mg O", "tags": "1100011110000011101010000110011010101000100101000000110010011111111111001212111211112212122112111112212212221221121221222122121222221111221212111111111111111111", "positions_angstrom": [[5.198, 7.611, 18.256], [6.863, 2.423, 10.985], [5.775, 4.204, 5.306], [0.482, 7.724, 5.95], [7.397, 4.171, 7.316], [2.97, 3.705, 9.659], [6.713, 1.221, 15.545], [7.033, 6.675, 13.88], [6.819, 3.644, 12.183], [7.151, 4.893, 5.87], [1.87, 5.605, 8.185], [2.647, 4.184, 8.196], [4.549, 8.046, 6.208], [10.038, 4.964, 7.181], [7.134, 2.763, 9.415], [6.406, 5.232, 10.364], [6.172, 6.651, 9.637], [0.224, 9.252, 5.405], [7.577, 7.586, 9.561], [6.677, 8.81, 7.321], [5.407, 1.852, 11.118], [1.114, 0.074, 5.858], [10.056, 5.0, 5.55], [2.691, 8.866, 8.111], [0.391, 0.531, 7.226], [1.86, 5.368, 11.407], [2.755, 4.005, 11.207], [0.072, 7.45, 7.525], [1.223, 1.496, 5.077], [1.754, 7.905, 10.311], [0.192, 1.033, 12.033], [8.544, 4.627, 5.046], [2.49, 9.215, 9.7], [0.797, 4.043, 5.07], [2.126, 2.627, 11.725], [3.434, 2.932, 5.361], [6.839, 10.148, 9.554], [5.918, 7.465, 6.839], [4.088, 4.281, 7.46], [10.306, 6.548, 5.068], [7.808, 7.725, 12.948], [8.363, 1.619, 7.411], [0.286, 5.98, 8.206], [8.167, 1.639, 11.539], [2.669, 10.062, 5.911], [5.754, 4.831, 11.82], [9.507, 0.617, 8.034], [7.537, 9.067, 8.666], [5.611, 6.534, 8.131], [2.092, 7.518, 5.898], [8.942, 9.605, 8.138], [4.738, 3.371, 6.264], [8.943, 9.695, 11.565], [9.787, 1.04, 9.575], [7.131, 2.637, 7.801], [1.788, 3.089, 7.323], [10.383, 6.131, 9.792], [5.706, 2.26, 7.034], [6.842, 6.506, 5.902], [4.188, 4.391, 11.89], [3.943, 9.33, 10.431], [9.384, 0.668, 11.101], [4.59, 8.4, 11.696], [5.142, 7.239, 10.705], [3.511, 7.872, 12.723], [5.703, 9.417, 12.255], [5.727, 10.434, 15.38], [1.858, 0.162, 10.168], [1.803, 1.003, 11.635], [0.952, 6.659, 10.987], [1.808, 2.898, 5.686], [3.081, 8.616, 6.546], [7.675, 0.783, 16.816], [2.011, 8.905, 22.95], [1.879, 0.94, 17.227], [5.511, 8.903, 22.946], [9.058, 5.209, 19.341], [0.303, 6.434, 18.754], [3.926, 9.902, 17.389], [3.762, 2.506, 22.512], [2.023, 10.398, 19.41], [5.538, 3.993, 17.511], [8.96, 0.024, 19.312], [3.511, 8.274, 15.558], [3.764, 3.975, 21.122], [7.264, 3.974, 21.131], [8.862, 3.943, 17.745], [2.02, 6.462, 22.895], [4.3, 2.631, 18.131], [0.261, 3.978, 21.134], [7.261, 2.501, 22.517], [9.157, 7.563, 18.349], [5.566, 0.207, 19.254], [9.011, 6.461, 22.902], [3.67, 6.325, 18.672], [0.311, 0.737, 18.703], [6.235, 7.402, 15.072], [7.527, 1.433, 14.164], [1.988, 5.329, 19.328], [2.015, 3.654, 22.942], [7.266, 1.249, 20.931], [3.673, 0.89, 18.675], [3.77, 6.503, 20.936], [0.254, 1.252, 20.936], [8.017, 5.412, 14.215], [5.514, 5.092, 21.419], [0.259, 9.224, 21.137], [7.264, 6.502, 20.94], [8.998, 3.558, 15.703], [3.76, 9.223, 21.13], [9.01, 3.652, 22.95], [9.922, 5.343, 15.196], [2.052, 9.312, 16.757], [3.763, 7.754, 22.523], [8.964, 8.821, 16.506], [0.261, 7.757, 22.53], [9.012, 5.093, 21.426], [0.014, 9.774, 17.296], [5.513, 1.209, 22.882], [7.262, 7.754, 22.526], [3.76, 1.248, 20.931], [1.93, 7.592, 17.987], [7.264, 9.221, 21.132], [5.513, 6.459, 22.896], [5.322, 8.713, 16.41], [0.26, 2.505, 22.52], [7.255, 5.391, 17.298], [5.512, 10.337, 21.413], [0.264, 6.504, 20.945], [9.01, 8.905, 22.954], [2.01, 10.341, 21.419], [5.509, 3.651, 22.943], [7.182, 6.845, 18.646], [5.822, 5.9, 13.026], [7.168, 2.975, 18.458], [9.856, 7.344, 15.453], [2.01, 1.213, 22.887], [9.01, 10.341, 21.42], [7.31, 1.028, 18.795], [2.015, 5.094, 21.42], [8.919, 9.672, 14.689], [9.008, 1.21, 22.893], [10.45, 5.234, 17.17], [5.454, 5.241, 19.262], [1.288, 9.432, 14.872], [7.484, 9.851, 13.242], [7.469, 3.449, 14.284], [4.071, 5.298, 16.997], [8.787, 7.796, 11.292], [0.992, 4.799, 14.34], [6.116, 2.786, 15.803], [2.668, 0.298, 12.733], [0.03, 7.259, 12.163], [9.98, 2.397, 18.165], [3.303, 5.851, 14.45], [5.416, 0.087, 10.66], [10.283, 8.473, 13.846], [0.042, 1.427, 14.949], [2.983, 9.334, 13.885], [7.181, 8.57, 17.353]]}, "structure_after_r2SCAN": {"cell_angstrom": [10.5, 10.5, 28.0], "elements": "O Si O Si O O Si Si O Si O Si O O O O Si O O O O Si Si O O O Si O O O O O Si O O O O Si O O O O Si O O Si Si Si O O O Si O O Si O O O O O O Si Si O O O O O Si Si Si Si O O O O O Hf O Hf O Hf O O O O Hf O O O Hf O O O Hf Hf O O O O O Hf O O O Hf O O O O O Hf Hf Hf Hf Hf Hf O O Hf O O O O Hf Hf O Hf O O Hf O Hf O O O O Hf Hf Hf O O O O O Mg Mg O Mg O O O O O Ba Mg Mg Ba Mg O", "tags": "1100011110000011101010000110011010101000100101000000110010011111111111001212111211112212122112111112212212221221121221222122121222221111221212111111111111111111", "positions_angstrom": [[4.97, 6.707, 17.968], [6.806, 2.265, 10.935], [5.775, 4.204, 5.306], [0.482, 7.724, 5.95], [7.397, 4.171, 7.316], [2.958, 3.579, 9.605], [6.192, 0.552, 15.214], [7.184, 6.35, 13.792], [6.723, 3.463, 12.138], [7.151, 4.893, 5.87], [1.87, 5.605, 8.185], [2.647, 4.184, 8.196], [4.549, 8.046, 6.208], [10.038, 4.964, 7.181], [7.086, 2.734, 9.406], [6.57, 5.207, 10.408], [6.192, 6.578, 9.631], [0.224, 9.252, 5.405], [7.55, 7.574, 9.541], [6.677, 8.81, 7.321], [5.362, 1.663, 11.058], [1.114, 0.074, 5.858], [10.056, 5.0, 5.55], [2.691, 8.866, 8.111], [0.391, 0.531, 7.226], [1.85, 5.158, 11.362], [2.784, 3.814, 11.158], [0.072, 7.45, 7.525], [1.223, 1.496, 5.077], [1.814, 7.712, 10.237], [0.151, 0.938, 12.031], [8.544, 4.627, 5.046], [2.503, 9.086, 9.719], [0.797, 4.043, 5.07], [2.235, 2.42, 11.708], [3.434, 2.932, 5.361], [6.831, 10.154, 9.536], [5.918, 7.465, 6.839], [4.088, 4.281, 7.46], [10.306, 6.548, 5.068], [7.916, 7.308, 12.73], [8.363, 1.619, 7.411], [0.286, 5.98, 8.206], [8.15, 1.55, 11.509], [2.669, 10.062, 5.911], [5.78, 4.754, 11.792], [9.507, 0.617, 8.034], [7.537, 9.067, 8.666], [5.611, 6.534, 8.131], [2.092, 7.518, 5.898], [8.942, 9.605, 8.138], [4.738, 3.371, 6.264], [8.945, 9.549, 11.413], [9.799, 1.025, 9.57], [7.131, 2.637, 7.801], [1.788, 3.089, 7.323], [10.358, 6.078, 9.784], [5.706, 2.26, 7.034], [6.842, 6.506, 5.902], [4.216, 4.292, 11.78], [3.949, 9.174, 10.457], [9.367, 0.569, 11.071], [4.544, 8.132, 11.666], [4.99, 6.973, 10.621], [3.46, 7.651, 12.697], [5.755, 9.041, 12.196], [5.024, 9.894, 15.141], [1.832, -0.019, 10.25], [1.773, 0.826, 11.713], [1.02, 6.497, 10.959], [1.808, 2.898, 5.686], [3.081, 8.616, 6.546], [7.112, -0.033, 16.458], [1.678, 8.001, 22.703], [1.643, 0.183, 17.108], [5.178, 7.998, 22.699], [8.749, 4.336, 19.095], [-0.001, 5.577, 18.534], [3.644, 9.101, 17.328], [3.429, 1.601, 22.265], [1.676, 9.461, 19.154], [5.274, 3.169, 17.292], [8.653, -0.791, 19.069], [3.489, 7.447, 15.526], [3.431, 3.071, 20.874], [6.93, 3.069, 20.883], [8.561, 3.084, 17.469], [1.687, 5.558, 22.648], [4.058, 1.798, 17.92], [-0.072, 3.074, 20.886], [6.928, 1.596, 22.27], [8.833, 6.669, 17.997], [5.194, -0.639, 19.078], [8.678, 5.557, 22.654], [3.367, 5.45, 18.419], [-0.018, -0.093, 18.494], [6.809, 7.243, 15.132], [7.068, 0.715, 13.87], [1.683, 4.449, 19.075], [1.682, 2.749, 22.695], [6.932, 0.344, 20.684], [3.328, 0.135, 18.531], [3.437, 5.599, 20.689], [-0.079, 0.348, 20.688], [7.938, 4.934, 14.056], [5.181, 4.188, 21.171], [-0.074, 8.319, 20.889], [6.931, 5.597, 20.692], [8.762, 2.862, 15.41], [3.427, 8.319, 20.882], [8.676, 2.748, 22.703], [9.763, 4.69, 15.035], [1.818, 8.496, 16.701], [3.43, 6.85, 22.276], [8.565, 8.079, 16.282], [-0.072, 6.852, 22.283], [8.678, 4.189, 21.179], [-0.269, 8.94, 17.083], [5.18, 0.305, 22.635], [6.928, 6.849, 22.279], [3.427, 0.344, 20.683], [1.654, 6.704, 17.782], [6.93, 8.316, 20.885], [5.18, 5.555, 22.649], [5.153, 8.128, 16.395], [-0.073, 1.601, 22.273], [6.957, 4.571, 17.096], [5.179, 9.433, 21.166], [-0.07, 5.6, 20.697], [8.676, 8.0, 22.707], [1.677, 9.436, 21.172], [5.176, 2.747, 22.696], [6.904, 6.017, 18.478], [5.792, 5.776, 13.057], [6.917, 2.035, 18.158], [9.748, 6.699, 15.304], [1.677, 0.309, 22.64], [8.677, 9.436, 21.173], [6.943, 0.036, 18.479], [1.681, 4.19, 21.173], [8.933, 9.154, 14.578], [8.674, 0.306, 22.646], [10.208, 4.378, 16.982], [5.132, 4.369, 19.042], [1.363, 8.825, 14.793], [7.58, 9.394, 13.073], [7.276, 2.798, 14.072], [3.774, 4.439, 16.757], [8.931, 7.602, 11.133], [0.83, 4.249, 14.126], [5.78, 2.157, 15.495], [2.512, 0.091, 12.891], [0.12, 7.088, 12.128], [9.743, 1.533, 17.731], [3.103, 5.291, 14.271], [5.451, -0.132, 10.761], [10.347, 7.95, 13.878], [0.088, 0.822, 14.984], [3.164, 9.103, 13.978], [6.907, 8.144, 17.569]]}, "run_times": ["melt and quench of 2 cells with the learned potential PET-MAD, 64 runs (160 atoms): 1,922 to 4,741 s each on 4 vCPUs (AMD EPYC, Intel Xeon).", "r²SCAN relaxation, 128 runs (160 atoms): 96 to 1,049 s each on 16 vCPUs (AMD EPYC, Intel Xeon).", "HSE06 single point, 4 runs (160 atoms): 416 to 700 s each on 16 vCPUs (AMD EPYC, Intel Xeon)."]}